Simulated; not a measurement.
{"formula": "AgAlGe2O6", "space_group": "C2/c", "property": "surface energy and band edges", "of": {"face": "(1 1 0)", "termination": "O, with Ag at 0.61 Å beneath it as cut"}, "method": {"name": "r²SCAN on a slab, with HSE06 for the band edges that are marked so", "program": "dft", "known_error": "In our tests on ten faces, ionisation energies were on average 0.4 eV off in HSE06 and 0.8 in r²SCAN, and up to 1.1 and 1.7 too low (MgO), and seven faces' affinities 0.3 and 0.4 eV off on average, and up to 0.9 and 1.2; the surface energy is untested."}, "notes": ["The cut parts groups that share a corner in the crystal, and leaves the bridging O on only one of them. Such a face may bond again in a way that wasn't found, and lie much lower.", "The band edges are the crystal's own, and leave out the face's states in the gap.", "The cut parts a slightly buckled plane of atoms, and a face that ends in the whole plane can have very different values.", "The slab is bare and stoichiometric. A learned potential (PET-OMat) chose its cut and starting positions, from which r²SCAN relaxed it, with its middle held. A reconstruction may have been missed.", "The remaining notes are on the crystal's structure and ground state.", "r²SCAN puts Cu's and Ag's filled d levels too high, so such a compound's gap is typically 0.8 to 1.5 eV too narrow, and can close."], "caution": "Some of these results are doubtful; see the notes after them.", "values": {"surface_energy_J_per_m2": 1.07, "ionisation_energy_eV": 8.04, "electron_affinity_eV": 6.06, "ionisation_energy_hse06_eV": 8.99, "electron_affinity_hse06_eV": 5.75, "gap_at_face_eV": 1.0, "filled_surface_states_above_valence_top_eV": 0.85, "empty_surface_states_below_conduction_bottom_eV": 0.12, "tensile_surface_stress_averaged_over_directions_N_per_m": 1.8, "outer_atoms_move_out_from_slab_middle_A": {"O": -0.25}}, "structure": {"cell": {"a": 9.997, "b": 10.932, "c": 5.432, "beta": 112.04}, "sites": [["Ag", "4e", 0, 0.0978, 0.25], ["Al", "4e", 0, 0.7855, 0.25], ["Ge", "8f", 0.1907, 0.417, 0.1875], ["O", "8f", 0.0928, 0.2894, 0.045], ["O", "8f", 0.1233, 0.1125, 0.6932], ["O", "8f", 0.1537, 0.4577, 0.4688]], "relaxed_in": "r²SCAN", "starting_structure": "a calculated one from the Alexandria database", "slab": {"atoms": 120, "thickness_A": 21.2, "surface_cell": {"a": 7.41, "b": 10.86, "gamma": 104.7}}}, "ground_state": {"method": "r²SCAN", "program": "dft", "energy_above_hull_meV_per_atom": 75, "magnetic_order": "none"}, "notes_on_the_results": {"notes": ["Relaxing moves Al atoms by up to 1.5 Å, so the values are of a face that has rearranged, and may no longer end as it was cut.", "The surface energy isn't converged with thickness: a thinner slab gives 1.21 J/m².", "The surface stress isn't converged with thickness: a thinner slab gives 0.7 N/m.", "The cut breaks 5.1 Ag–O (2.26 Å) and 5.1 Al–O (1.77 Å) bonds per nm², besides 5.1 Ag–O (2.68 Å) contacts, for the two new faces together.", "Another cut of this face gives 1.13 J/m²."]}, "run_times": {"this_property": ["The learned potential PET-OMat, first guess at the structure, which DFT may not use (20 atoms): 15 s on 4 vCPUs (AMD EPYC).", "The learned potential PET-OMat, screening and relaxations of candidate slabs, 3 runs (at most 128 atoms): from 3.1 min (1 face) to 16 min (15 faces) on 16 vCPUs, summing to 23 min.", "r²SCAN relaxation in a fixed cell, 8 runs (cell with vacuum): from 49 s (60 atoms, 9 k-points, 8 steps) to 3.2 min (80 atoms, 6 k-points, 16 steps) on 16 vCPUs, summing to 13 min.", "r²SCAN single point, 13 runs: from 17 s (40 atoms, 24 k-points) to 2.1 min (120 atoms, 12 k-points, cell with vacuum) on 16 vCPUs (Intel Xeon), summing to 8.5 min.", "r²SCAN single point, 2 runs (20 atoms, 45 k-points): 18 to 24 s each on 4 vCPUs (Intel Xeon).", "r²SCAN single point with band energies, 4 runs (cell with vacuum): from 73 s (80 atoms, 9 k-points, bands at 20 k-points) to 5.1 min (120 atoms, 12 k-points, bands at 17 k-points) on 16 vCPUs (Intel Xeon), summing to 11 min.", "r²SCAN single point with band energies, 2 runs (20 atoms, bands at 1 k-point): 11 s (36 k-points) and 12 s (24 k-points) on 4 vCPUs (Intel Xeon).", "HSE06 single point with band energies (20 atoms, 36 k-points, bands at 1 k-point): 35 s on 16 vCPUs (Intel Xeon).", "HSE06 single point, 2 runs (80 atoms, cell with vacuum): 4.0 min (4 k-points) and 4.6 min (6 k-points) on 16 vCPUs (Intel Xeon).", "Together these used 17 vCPU-hours.", "These runs were for 4 cuts of its faces together."]}}